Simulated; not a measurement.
{"material": "amorphous Al₂Si₂O₇ on Si", "family": "amorphous insulators on silicon, germanium and other cubic channels", "design": {"channel": "Si", "host": "Si", "guest": "Al", "share": 0.5, "nitrogen": 0}, "what": "one periodic stack of amorphous Al₂Si₂O₇ and Si(001), with two interfaces", "formula": "Al24O100Si112", "method": "A stack is periodic, with two abrupt interfaces on Si(001), and has no native oxide, interlayer, hydrogen or fixed charge. The insulator has just enough extra anions to take the electrons of the faces' cut bonds. The insulator was melted and quenched between the faces by the learned potential PET-MAD, with every mass set to 25 u, under restraints that keep the channel whole, its back bonds free of anions, the anions apart and the film unpolarised. Then r²SCAN relaxed it for up to about eight steps at one k-point, with the channel's inner planes held, and lined up the two sides by the potentials at their atoms. The insulator's edges are medians over 6 cells of the glass alone, which PET-MAD quenched and r²SCAN relaxed. They are from PBE0 with 1/ε∞ of exact exchange, in one snapshot of PET-MAD's zero-point and 300 K vibrations. The channel's edges are HSE06's at r²SCAN's lattice, with the valence edge raised as spin–orbit coupling raises r²SCAN's. The code is our DFT code, but for the channel's lattice and spin–orbit shift and the glass's ε∞, which are VASP's.", "check_against_measurements": {"summary": "This method failed its check, against internal photoemission from one group on 12 channels and photoemission from seven groups on silicon. Between channels, a change in the insulator's conduction edge over the channel's valence edge was 0.68 eV off (root mean square), where 0.5 was allowed and predicting no change gives 0.70. A change of insulator was 0.69 eV off for electrons, against 0.64, and 0.87 for holes, against 0.92. Without silica, both were about twice as far off as predicting no change. Against internal photoemission, the conduction edges of insulators other than silica lay 0.5 eV too low on silicon, on average, and 0.5 eV too high on germanium. Barriers for holes were 0.7 eV too high on average, and Al₂O₃'s and HfO₂'s on silicon 0.9 to 2.3 eV too high. Nine of the alloy channels weren't compared, SiGe among them. The channel's gap, which the barrier for electrons subtracts, is unchecked, as are the density, the permittivity and the bonds.", "properties": {}}, "caveats": ["The potential feels no long-range field, and it sets where the ions near the interface end up, and so the interface's dipole. Melting eight pairs again in r²SCAN moved their mean barriers by up to 0.7 eV, and the standard errors leave that out.", "A stack has a gap if r²SCAN gives it over 0.3 eV at its one k-point. The others are averaged in, and the mean is unsound if they are the majority.", "By our own rule, a cell is partly crystallised if its cations' strongest Bragg peak is over half a perfect crystal's. Glassy ones have 0.15 to 0.4 of it, and some lie between.", "The hybrid's gaps of these glasses can miss those of real films by about 2 eV either way. Silica's is 9.9 eV against a measured 8.9 (Afanas'ev and Stesmans, 2000)."], "against_photoemission": "This very pair wasn't compared. In the check's Al₂O₃ on Si, the insulator's conduction edge over the channel's valence edge is 1.37 eV below the median of 4 series of measurements (whose values span 0.6 eV), and the barrier for holes is 1.87 eV above the median of 6 series of measurements (whose values span 1.0 eV). In the check's Al₂Hf₂O₇ on Si, the insulator's conduction edge over the channel's valence edge is 0.76 eV below one group's measured value, and the barrier for holes is 1.77 eV above one group's measured value. In the check's AlLaO₃ on Si, the insulator's conduction edge over the channel's valence edge is within 0.1 eV of one group's measured value, and the barrier for holes is 0.36 eV above what follows from that group's gap of the insulator. In the check's Si₀.₆Hf₀.₄O₂ on Si, the insulator's conduction edge over the channel's valence edge is 0.28 eV above one group's measured value, and the barrier for holes is 1.22 eV above one group's measured value. In the check's SiO₂ on Si, the insulator's conduction edge over the channel's valence edge is 0.11 eV below the median of 3 series of measurements (whose values span 0.2 eV), and the barrier for holes is 1.13 eV above the median of 5 series of measurements (whose values span 0.5 eV). This design may miss by another amount.", "this_stack": {"electron_barrier_ev": 1.436, "hole_barrier_ev": 6.001, "r2scan_gap_at_one_k_point_ev": 1.062}, "mean_of_all_stacks": {"electron_barrier_ev": 2.239, "hole_barrier_ev": 5.199, "percent_with_a_gap": 80.0}, "partly_crystallised": false, "strongest_bragg_peak_of_the_cations": 0.158, "mean_atom_of_the_channel_faces": {"bonds_to_insulator_anions": 2.0, "bonds_to_insulator_cations": 0.0, "bonds_along_the_face": 0.0, "share_with_under_four_bonds": 0.0}, "largest_force_left_ev_angstrom": 0.101, "quench_ps": 13.8, "structure_from_learned_potential": {"lattice_angstrom": [[10.88, 0.0, 0.0], [0.0, 10.88, 0.0], [0.0, 0.0, 32.538]], "sites_fractional": [["Si", 0.0087, 0.0425, 0.419], ["Si", 0.238, 0.2307, 0.4232], ["Si", 0.017, 0.5181, 0.4254], ["Si", 0.227, 0.7229, 0.4232], ["Si", 0.5176, 0.0029, 0.4178], ["Si", 0.7126, 0.2216, 0.4179], ["Si", 0.5249, 0.5151, 0.4192], ["Si", 0.7334, 0.7229, 0.4181], ["Si", 0.1287, 0.3774, 0.382], ["Si", 0.3731, 0.1191, 0.3789], ["Si", 0.1179, 0.8762, 0.3832], ["Si", 0.3715, 0.621, 0.3798], ["Si", 0.6202, 0.3716, 0.3747], ["Si", 0.8679, 0.133, 0.3753], ["Si", 0.6286, 0.8675, 0.3762], ["Si", 0.878, 0.6169, 0.3783], ["Si", 0.0016, 0.2568, 0.3361], ["Si", 0.2458, 0.9952, 0.337], ["Si", 0.9989, 0.7509, 0.3371], ["Si", 0.2495, 0.498, 0.3363], ["Si", 0.4934, 0.2463, 0.3347], ["Si", 0.7502, 0.9981, 0.3346], ["Si", 0.4961, 0.7467, 0.3357], ["Si", 0.7513, 0.4963, 0.3348], ["Si", 0.125, 0.125, 0.2926], ["Si", 0.375, 0.375, 0.2926], ["Si", 0.125, 0.625, 0.2926], ["Si", 0.375, 0.875, 0.2926], ["Si", 0.625, 0.125, 0.2926], ["Si", 0.875, 0.375, 0.2926], ["Si", 0.625, 0.625, 0.2926], ["Si", 0.875, 0.875, 0.2926], ["Si", 0.0, 0.0, 0.2508], ["Si", 0.25, 0.25, 0.2508], ["Si", 0.0, 0.5, 0.2508], ["Si", 0.25, 0.75, 0.2508], ["Si", 0.5, 0.0, 0.2508], ["Si", 0.75, 0.25, 0.2508], ["Si", 0.5, 0.5, 0.2508], ["Si", 0.75, 0.75, 0.2508], ["Si", 0.125, 0.375, 0.209], ["Si", 0.375, 0.125, 0.209], ["Si", 0.125, 0.875, 0.209], ["Si", 0.375, 0.625, 0.209], ["Si", 0.625, 0.375, 0.209], ["Si", 0.875, 0.125, 0.209], ["Si", 0.625, 0.875, 0.209], ["Si", 0.875, 0.625, 0.209], ["Si", 0.0, 0.25, 0.1672], ["Si", 0.25, 0.0, 0.1672], ["Si", 0.0, 0.75, 0.1672], ["Si", 0.25, 0.5, 0.1672], ["Si", 0.5, 0.25, 0.1672], ["Si", 0.75, 0.0, 0.1672], ["Si", 0.5, 0.75, 0.1672], ["Si", 0.75, 0.5, 0.1672], ["Si", 0.125, 0.125, 0.1254], ["Si", 0.375, 0.375, 0.1254], ["Si", 0.125, 0.625, 0.1254], ["Si", 0.375, 0.875, 0.1254], ["Si", 0.625, 0.125, 0.1254], ["Si", 0.875, 0.375, 0.1254], ["Si", 0.625, 0.625, 0.1254], ["Si", 0.875, 0.875, 0.1254], ["Si", 0.9985, 0.9995, 0.0849], ["Si", 0.2484, 0.2572, 0.0837], ["Si", 0.0005, 0.4989, 0.0835], ["Si", 0.2601, 0.7477, 0.085], ["Si", 0.4997, 0.997, 0.0833], ["Si", 0.7515, 0.2517, 0.0832], ["Si", 0.5006, 0.4994, 0.0821], ["Si", 0.746, 0.7582, 0.084], ["Si", 0.1281, 0.3816, 0.039], ["Si", 0.38, 0.1332, 0.0452], ["Si", 0.1385, 0.8813, 0.0479], ["Si", 0.3854, 0.6336, 0.0394], ["Si", 0.631, 0.378, 0.0401], ["Si", 0.8769, 0.1243, 0.0423], ["Si", 0.6226, 0.8764, 0.0383], ["Si", 0.8809, 0.6384, 0.0461], ["Si", 0.0227, 0.2262, 0.0014], ["Si", 0.2355, 0.0282, 0.0062], ["Si", 0.0328, 0.7436, 0.0078], ["Si", 0.2344, 0.5374, 0.0002], ["Si", 0.5205, 0.2295, 0.0009], ["Si", 0.7297, 0.0254, 0.0001], ["Si", 0.5328, 0.728, 0.9918], ["Si", 0.7472, 0.5301, 0.0047], ["O", 0.3526, 0.9835, 0.8186], ["Si", 0.9037, 0.3918, 0.9358], ["O", 0.2907, 0.2013, 0.6327], ["Si", 0.1248, 0.791, 0.77], ["O", 0.7307, 0.7942, 0.5357], ["O", 0.3261, 0.1573, 0.5513], ["O", 0.254, 0.1254, 0.8973], ["O", 0.388, 0.7386, 0.6749], ["O", 0.5721, 0.5779, 0.6574], ["O", 0.7622, 0.8912, 0.6886], ["O", 0.649, 0.3741, 0.8417], ["Al", 0.5553, 0.2758, 0.8169], ["Si", 0.5897, 0.2261, 0.5667], ["O", 0.97, 0.2882, 0.704], ["O", 0.1972, 0.951, 0.6677], ["O", 0.9395, 0.4422, 0.7661], ["O", 0.4161, 0.7324, 0.8557], ["O", 0.6738, 0.0834, 0.7343], ["O", 0.0395, 0.2198, 0.8707], ["O", 0.3426, 0.9096, 0.5289], ["Al", 0.7015, 0.7999, 0.7292], ["Si", 0.9327, 0.2205, 0.6573], ["Si", 0.7124, 0.0408, 0.7789], ["Si", 0.3009, 0.6602, 0.8386], ["O", 0.9106, 0.6398, 0.5184], ["O", 0.955, 0.2688, 0.9589], ["O", 0.5035, 0.747, 0.5121], ["O", 0.9056, 0.5186, 0.6929], ["Si", 0.4889, 0.6439, 0.6926], ["Al", 0.0862, 0.0699, 0.8842], ["O", 0.625, 0.1276, 0.9871], ["O", 0.7344, 0.2867, 0.4614], ["Al", 0.2182, 0.0138, 0.7181], ["O", 0.7275, 0.4894, 0.5064], ["O", 0.9114, 0.4185, 0.55], ["O", 0.501, 0.4409, 0.4621], ["Si", 0.7735, 0.7187, 0.8762], ["Si", 0.3096, 0.238, 0.8693], ["Si", 0.6708, 0.6019, 0.6198], ["Si", 0.9008, 0.8934, 0.9371], ["O", 0.2174, 0.6099, 0.8746], ["O", 0.5477, 0.4499, 0.9105], ["O", 0.2385, 0.2495, 0.8264], ["O", 0.4928, 0.2737, 0.6014], ["O", 0.9795, 0.9881, 0.91], ["O", 0.9535, 0.4635, 0.4675], ["O", 0.0774, 0.6516, 0.7562], ["Si", 0.9841, 0.0116, 0.5072], ["Si", 0.848, 0.7692, 0.5068], ["Al", 0.7012, 0.0491, 0.6822], ["Si", 0.4031, 0.8399, 0.4912], ["O", 0.9545, 0.867, 0.5163], ["Si", 0.2311, 0.9219, 0.8369], ["O", 0.8525, 0.7707, 0.9145], ["O", 0.0358, 0.2258, 0.7879], ["O", 0.9864, 0.8389, 0.9731], ["O", 0.0222, 0.4578, 0.9159], ["Al", 0.4821, 0.041, 0.8433], ["O", 0.2454, 0.1884, 0.7131], ["O", 0.492, 0.767, 0.9456], ["Al", 0.9456, 0.656, 0.7143], ["Si", 0.8744, 0.4987, 0.5091], ["O", 0.9981, 0.8689, 0.78], ["O", 0.0748, 0.0713, 0.738], ["O", 0.6179, 0.1088, 0.4295], ["O", 0.7328, 0.5773, 0.8821], ["O", 0.6547, 0.8052, 0.8714], ["O", 0.8095, 0.1496, 0.6653], ["O", 0.0352, 0.1261, 0.638], ["O", 0.2027, 0.7793, 0.8164], ["O", 0.4509, 0.2042, 0.8553], ["O", 0.1209, 0.1383, 0.4276], ["Al", 0.3633, 0.2928, 0.5141], ["O", 0.7265, 0.3804, 0.7278], ["Al", 0.2377, 0.0194, 0.5404], ["O", 0.6006, 0.6274, 0.577], ["O", 0.0912, 0.4333, 0.8328], ["O", 0.4708, 0.9648, 0.8913], ["O", 0.9202, 0.3252, 0.6233], ["O", 0.8479, 0.064, 0.7965], ["Al", 0.9786, 0.024, 0.5929], ["O", 0.8008, 0.7748, 0.4593], ["O", 0.2937, 0.2673, 0.468], ["O", 0.7602, 0.7134, 0.6348], ["Al", 0.1508, 0.4736, 0.887], ["O", 0.3013, 0.7649, 0.4644], ["O", 0.8275, 0.7101, 0.7472], ["O", 0.5888, 0.0202, 0.6469], ["O", 0.4702, 0.9367, 0.4599], ["O", 0.7513, 0.4809, 0.6128], ["O", 0.1953, 0.4001, 0.7534], ["O", 0.3142, 0.3746, 0.5596], ["O", 0.1205, 0.6236, 0.4377], ["Al", 0.5647, 0.3752, 0.7231], ["O", 0.482, 0.3494, 0.7744], ["O", 0.8623, 0.7284, 0.8367], ["Si", 0.5961, 0.7546, 0.551], ["Al", 0.3555, 0.8937, 0.665], ["Si", 0.8717, 0.4086, 0.7234], ["Al", 0.3533, 0.4553, 0.7626], ["Si", 0.0904, 0.2811, 0.8297], ["O", 0.6257, 0.6238, 0.4302], ["O", 0.1288, 0.1239, 0.9888], ["O", 0.5355, 0.2836, 0.5222], ["O", 0.3019, 0.499, 0.9577], ["O", 0.559, 0.85, 0.587], ["O", 0.4476, 0.5151, 0.7205], ["O", 0.8428, 0.4807, 0.9702], ["O", 0.5028, 0.2679, 0.692], ["Si", 0.827, 0.3768, 0.5883], ["Al", 0.3834, 0.1724, 0.6843], ["O", 0.6056, 0.103, 0.8114], ["O", 0.2184, 0.8689, 0.7447], ["O", 0.4439, 0.2762, 0.9613], ["O", 0.786, 0.9672, 0.9579], ["O", 0.127, 0.6391, 0.9893], ["Si", 0.8509, 0.8203, 0.6513], ["Al", 0.6303, 0.3792, 0.4873], ["O", 0.6418, 0.6238, 0.9865], ["O", 0.1091, 0.012, 0.8302], ["O", 0.7114, 0.8863, 0.7778], ["O", 0.3073, 0.9678, 0.9677], ["O", 0.1417, 0.0011, 0.5845], ["O", 0.9278, 0.035, 0.4615], ["Al", 0.3275, 0.9851, 0.917], ["Al", 0.8517, 0.8008, 0.7916], ["Si", 0.6764, 0.4397, 0.8856], ["O", 0.3807, 0.9734, 0.6175], ["O", 0.293, 0.3682, 0.8931], ["Al", 0.1927, 0.0649, 0.63], ["O", 0.5713, 0.7192, 0.7249], ["Al", 0.0048, 0.0496, 0.7856], ["O", 0.727, 0.2734, 0.5737], ["Al", 0.5123, 0.7994, 0.8935], ["Si", 0.5271, 0.9841, 0.6035], ["Si", 0.348, 0.2606, 0.5892], ["O", 0.9277, 0.0831, 0.5469], ["Al", 0.4118, 0.4085, 0.9339], ["O", 0.9645, 0.7655, 0.6774], ["Al", 0.1102, 0.2426, 0.7367], ["O", 0.5744, 0.0786, 0.5679], ["O", 0.8882, 0.9189, 0.618], ["O", 0.3128, 0.5675, 0.7998], ["Al", 0.0845, 0.4934, 0.7794], ["O", 0.7881, 0.3579, 0.9061], ["O", 0.3876, 0.0143, 0.7021], ["O", 0.2229, 0.9031, 0.8858], ["O", 0.1289, 0.0346, 0.5031]]}, "structure_after_r2scan": {"lattice_angstrom": [[10.88, 0.0, 0.0], [0.0, 10.88, 0.0], [0.0, 0.0, 32.538]], "sites_fractional": [["Si", 0.0102, 0.0415, 0.4153], ["Si", 0.2361, 0.2323, 0.4197], ["Si", 0.0188, 0.5206, 0.4215], ["Si", 0.2283, 0.7235, 0.4207], ["Si", 0.5184, 0.0065, 0.4145], ["Si", 0.7138, 0.2236, 0.4155], ["Si", 0.5244, 0.5175, 0.4159], ["Si", 0.7337, 0.7238, 0.4152], ["Si", 0.1286, 0.379, 0.3798], ["Si", 0.373, 0.121, 0.3772], ["Si", 0.1197, 0.8765, 0.3819], ["Si", 0.3712, 0.6224, 0.3779], ["Si", 0.6213, 0.3731, 0.3732], ["Si", 0.8681, 0.1344, 0.3735], ["Si", 0.6295, 0.8696, 0.3748], ["Si", 0.8788, 0.6189, 0.3763], ["Si", 0.0021, 0.257, 0.3348], ["Si", 0.2464, 0.9957, 0.336], ["Si", 0.0005, 0.752, 0.3359], ["Si", 0.25, 0.4988, 0.3348], ["Si", 0.4945, 0.2471, 0.3337], ["Si", 0.7505, 0.9991, 0.3334], ["Si", 0.4971, 0.7477, 0.3347], ["Si", 0.752, 0.4972, 0.3337], ["Si", 0.125, 0.125, 0.2926], ["Si", 0.375, 0.375, 0.2926], ["Si", 0.125, 0.625, 0.2926], ["Si", 0.375, 0.875, 0.2926], ["Si", 0.625, 0.125, 0.2926], ["Si", 0.875, 0.375, 0.2926], ["Si", 0.625, 0.625, 0.2926], ["Si", 0.875, 0.875, 0.2926], ["Si", 0.0, 0.0, 0.2508], ["Si", 0.25, 0.25, 0.2508], ["Si", 0.0, 0.5, 0.2508], ["Si", 0.25, 0.75, 0.2508], ["Si", 0.5, 0.0, 0.2508], ["Si", 0.75, 0.25, 0.2508], ["Si", 0.5, 0.5, 0.2508], ["Si", 0.75, 0.75, 0.2508], ["Si", 0.125, 0.375, 0.209], ["Si", 0.375, 0.125, 0.209], ["Si", 0.125, 0.875, 0.209], ["Si", 0.375, 0.625, 0.209], ["Si", 0.625, 0.375, 0.209], ["Si", 0.875, 0.125, 0.209], ["Si", 0.625, 0.875, 0.209], ["Si", 0.875, 0.625, 0.209], ["Si", 0.0, 0.25, 0.1672], ["Si", 0.25, 0.0, 0.1672], ["Si", 0.0, 0.75, 0.1672], ["Si", 0.25, 0.5, 0.1672], ["Si", 0.5, 0.25, 0.1672], ["Si", 0.75, 0.0, 0.1672], ["Si", 0.5, 0.75, 0.1672], ["Si", 0.75, 0.5, 0.1672], ["Si", 0.125, 0.125, 0.1254], ["Si", 0.375, 0.375, 0.1254], ["Si", 0.125, 0.625, 0.1254], ["Si", 0.375, 0.875, 0.1254], ["Si", 0.625, 0.125, 0.1254], ["Si", 0.875, 0.375, 0.1254], ["Si", 0.625, 0.625, 0.1254], ["Si", 0.875, 0.875, 0.1254], ["Si", 0.9993, 0.998, 0.0845], ["Si", 0.2494, 0.2552, 0.0832], ["Si", 0.0001, 0.4994, 0.083], ["Si", 0.2591, 0.7481, 0.0835], ["Si", 0.5002, 0.9948, 0.083], ["Si", 0.7525, 0.2507, 0.0832], ["Si", 0.5021, 0.4979, 0.0817], ["Si", 0.7476, 0.7561, 0.0831], ["Si", 0.1245, 0.3773, 0.0382], ["Si", 0.3782, 0.1282, 0.0443], ["Si", 0.1354, 0.8795, 0.0453], ["Si", 0.3856, 0.6298, 0.0375], ["Si", 0.6328, 0.3759, 0.0394], ["Si", 0.8749, 0.1208, 0.0419], ["Si", 0.6222, 0.8729, 0.0369], ["Si", 0.8804, 0.6364, 0.0439], ["Si", 0.0177, 0.2222, 0.0004], ["Si", 0.2325, 0.0273, 0.0039], ["Si", 0.0308, 0.7415, 0.0046], ["Si", 0.23, 0.5332, 0.0001], ["Si", 0.5224, 0.2251, 0.0019], ["Si", 0.729, 0.0226, 0.999], ["Si", 0.5325, 0.7242, 0.9902], ["Si", 0.7469, 0.5273, 0.0025], ["O", 0.3449, 0.9746, 0.814], ["Si", 0.9054, 0.3885, 0.9341], ["O", 0.2898, 0.1955, 0.6285], ["Si", 0.1182, 0.785, 0.766], ["O", 0.7357, 0.7966, 0.5339], ["O", 0.3226, 0.1572, 0.5472], ["O", 0.2411, 0.1207, 0.8916], ["O", 0.3834, 0.73, 0.6695], ["O", 0.5718, 0.5736, 0.6521], ["O", 0.7574, 0.8885, 0.6827], ["O", 0.6424, 0.3642, 0.8397], ["Al", 0.548, 0.2698, 0.8135], ["Si", 0.5859, 0.224, 0.5617], ["O", 0.969, 0.2852, 0.6965], ["O", 0.1937, 0.943, 0.6627], ["O", 0.9318, 0.4419, 0.7554], ["O", 0.4056, 0.7251, 0.8536], ["O", 0.6701, 0.0811, 0.7294], ["O", 0.0235, 0.2169, 0.8638], ["O", 0.3467, 0.9102, 0.5257], ["Al", 0.6984, 0.797, 0.7237], ["Si", 0.9338, 0.2127, 0.651], ["Si", 0.7075, 0.0375, 0.7741], ["Si", 0.2942, 0.6483, 0.8358], ["O", 0.9108, 0.6372, 0.5159], ["O", 0.9457, 0.2632, 0.9581], ["O", 0.51, 0.7516, 0.5081], ["O", 0.8971, 0.5174, 0.6832], ["Si", 0.4866, 0.6377, 0.6873], ["Al", 0.0715, 0.0711, 0.8784], ["O", 0.6252, 0.1251, 0.9847], ["O", 0.7355, 0.287, 0.4596], ["Al", 0.2103, 0.0064, 0.7134], ["O", 0.7262, 0.491, 0.503], ["O", 0.9111, 0.4124, 0.5445], ["O", 0.4999, 0.4431, 0.459], ["Si", 0.7622, 0.7177, 0.8719], ["Si", 0.3013, 0.2361, 0.866], ["Si", 0.6716, 0.598, 0.615], ["Si", 0.8963, 0.8889, 0.9337], ["O", 0.2133, 0.5904, 0.871], ["O", 0.5519, 0.4418, 0.9096], ["O", 0.2281, 0.2632, 0.8247], ["O", 0.4911, 0.2718, 0.5971], ["O", 0.9719, 0.981, 0.9043], ["O", 0.9526, 0.4642, 0.4632], ["O", 0.072, 0.6474, 0.7503], ["Si", 0.9855, 0.0087, 0.5027], ["Si", 0.8503, 0.7672, 0.504], ["Al", 0.6987, 0.0473, 0.6774], ["Si", 0.4061, 0.8415, 0.4875], ["O", 0.9587, 0.8639, 0.5126], ["Si", 0.2236, 0.9137, 0.8333], ["O", 0.8377, 0.7709, 0.9107], ["O", 0.0365, 0.2216, 0.7828], ["O", 0.9885, 0.828, 0.9666], ["O", 0.0322, 0.4458, 0.9164], ["Al", 0.4737, 0.0328, 0.8391], ["O", 0.2404, 0.1799, 0.7084], ["O", 0.4889, 0.7606, 0.9434], ["Al", 0.9401, 0.6487, 0.709], ["Si", 0.8736, 0.4973, 0.5047], ["O", 0.992, 0.8635, 0.7753], ["O", 0.067, 0.0658, 0.7326], ["O", 0.6179, 0.1119, 0.4271], ["O", 0.7232, 0.5751, 0.8762], ["O", 0.6413, 0.8015, 0.8664], ["O", 0.8114, 0.1412, 0.6597], ["O", 0.0378, 0.1198, 0.6322], ["O", 0.1942, 0.7706, 0.8126], ["O", 0.4398, 0.1961, 0.8497], ["O", 0.1196, 0.1396, 0.4249], ["Al", 0.3591, 0.2957, 0.5105], ["O", 0.7213, 0.3748, 0.718], ["Al", 0.2383, 0.0173, 0.5353], ["O", 0.6015, 0.6276, 0.5726], ["O", 0.0657, 0.4369, 0.8224], ["O", 0.4596, 0.9606, 0.8876], ["O", 0.9177, 0.3166, 0.6169], ["O", 0.8429, 0.063, 0.7912], ["Al", 0.9809, 0.0177, 0.5877], ["O", 0.801, 0.773, 0.457], ["O", 0.2899, 0.2708, 0.4647], ["O", 0.7608, 0.709, 0.6303], ["Al", 0.1816, 0.4823, 0.9077], ["O", 0.3045, 0.7637, 0.4619], ["O", 0.8224, 0.7056, 0.7417], ["O", 0.5844, 0.0253, 0.6421], ["O", 0.4688, 0.9404, 0.4565], ["O", 0.7506, 0.4766, 0.6068], ["O", 0.1916, 0.3979, 0.7464], ["O", 0.3104, 0.3739, 0.5569], ["O", 0.1219, 0.6246, 0.4355], ["Al", 0.5596, 0.3711, 0.7182], ["O", 0.4797, 0.346, 0.7702], ["O", 0.8507, 0.7293, 0.8324], ["Si", 0.5997, 0.7566, 0.5475], ["Al", 0.3509, 0.8855, 0.661], ["Si", 0.8661, 0.4051, 0.7133], ["Al", 0.348, 0.4509, 0.7582], ["Si", 0.0773, 0.2911, 0.8254], ["O", 0.6248, 0.6262, 0.4273], ["O", 0.126, 0.1238, 0.9861], ["O", 0.531, 0.2841, 0.5181], ["O", 0.286, 0.4928, 0.9523], ["O", 0.5606, 0.8495, 0.5841], ["O", 0.4458, 0.5103, 0.7156], ["O", 0.8393, 0.4812, 0.9662], ["O", 0.4952, 0.2636, 0.688], ["Si", 0.8254, 0.3715, 0.5824], ["Al", 0.38, 0.164, 0.6808], ["O", 0.5977, 0.0959, 0.8065], ["O", 0.2117, 0.8631, 0.7406], ["O", 0.4419, 0.2751, 0.9632], ["O", 0.7882, 0.9656, 0.9568], ["O", 0.126, 0.6355, 0.986], ["Si", 0.8503, 0.8173, 0.6468], ["Al", 0.6289, 0.3804, 0.4837], ["O", 0.6405, 0.6192, 0.9832], ["O", 0.1038, 0.0067, 0.8255], ["O", 0.7078, 0.8833, 0.7719], ["O", 0.3003, 0.9691, 0.964], ["O", 0.1428, 0.9936, 0.5792], ["O", 0.9272, 0.0321, 0.4576], ["Al", 0.3148, 0.9815, 0.9131], ["Al", 0.8462, 0.7958, 0.7865], ["Si", 0.6772, 0.4349, 0.8825], ["O", 0.377, 0.9691, 0.6136], ["O", 0.3025, 0.3589, 0.8938], ["Al", 0.1974, 0.055, 0.6245], ["O", 0.5683, 0.717, 0.7185], ["Al", 0.0008, 0.0496, 0.7813], ["O", 0.7244, 0.2686, 0.5682], ["Al", 0.5025, 0.7949, 0.8913], ["Si", 0.5234, 0.9834, 0.5993], ["Si", 0.3458, 0.2585, 0.5855], ["O", 0.9296, 0.0804, 0.5424], ["Al", 0.418, 0.4002, 0.9333], ["O", 0.9618, 0.7635, 0.6738], ["Al", 0.1066, 0.2381, 0.7318], ["O", 0.5679, 0.0766, 0.5629], ["O", 0.8901, 0.9132, 0.613], ["O", 0.3124, 0.563, 0.7955], ["Al", 0.075, 0.4878, 0.7721], ["O", 0.7957, 0.3602, 0.9011], ["O", 0.3823, 0.0057, 0.6978], ["O", 0.2172, 0.8932, 0.8818], ["O", 0.1302, 0.0309, 0.4981]]}, "definitions": "The barrier for holes is the channel's valence edge less the insulator's, and that for electrons is the insulator's conduction edge less the channel's. By our own rule, the glass's valence edge passes over one filled level for every 20 anions, which in oxides usually puts it 0.2 to 0.7 eV under the highest, and with nitrogen can put it further. Its conduction edge passes over up to as many empty levels that are spread over fewer than ten atoms.", "run_times": ["r²SCAN and HSE06 on the channel's crystal in our DFT code (8 atoms): 26 s on 16 vCPUs (Intel Xeon).", "melt, quench and vibrations of the glass with PET-MAD, 6 runs (121 atoms): 1,973 to 2,787 s each on 4 vCPUs (AMD EPYC).", "r²SCAN relaxation of the glass in our DFT code, 6 runs (121 atoms): 88 to 274 s each on 16 vCPUs (AMD EPYC).", "levels of the glass in our DFT code, once with HSE06 and twice with dielectric-dependent PBE0, 6 runs (121 atoms): 221 to 248 s each on 16 vCPUs (AMD EPYC).", "melt and quench of the insulator on the channel with PET-MAD, 10 runs (236 atoms): 491 to 3,204 s each on 16 vCPUs (AMD EPYC, Intel Xeon).", "r²SCAN relaxation of the stack in our DFT code, 10 runs (236 atoms): 77 to 493 s each on 16 vCPUs (AMD EPYC, Intel Xeon)."]}